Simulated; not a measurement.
{"formula": "CaHf2Zr3N6", "space_group": "C2/m", "property": "relaxed structure and formation energy", "method": {"name": "r²SCAN", "program": "dft", "known_error": "On compounds other than oxides and halides in our tests, it missed measured formation enthalpies by 0.06 eV per atom and volumes by 1.6% on average. Its competing phases and elements may have used any of our builds. Put on one zero, their energies agreed within 0.13 meV per atom in nine of ten, but about one magnetic run in fifty ended in another state."}, "notes": ["A learned potential took the relaxation's first steps, and DFT finished it. No distortion of lower symmetry was looked for, except any that an order of spins or orbitals brings, so the crystal may be unstable against one.", "The values with spin–orbit coupling rest on a further run, with no atom moved. All the others leave it out.", "The hull is built from a list of measured and predicted phases of these elements, in the same method. Most of those were relaxed by a learned potential and then loosely by DFT, which in a few left the potential's cell as it was.", "In our tests the cohesive energies of 22 transition metals missed by 0.4 eV per atom on average, and a compound carries its elements' errors in proportion.", "The states at the Fermi level are averaged over about 0.1 eV.", "A label such as Zr1 counts that element's sites, in the structure's order.", "The formation energy is relative to fcc Ca, hcp Hf, ω-Zr (lower in r²SCAN than its usual form) and N₂ molecules.", "Our list of phases has no other structure of this formula, so none was compared."], "structure": {"cell": {"a": 14.17, "b": 3.24, "c": 6.534, "beta": 103.31}, "sites": [["Ca", "2a", 0, 0, 0], ["Hf", "4i", 0.335, 0, 0.6666], ["Zr", "2c", 0, 0, 0.5], ["Zr", "4i", 0.3362, 0, 0.1693], ["N", "4i", 0.1693, 0, 0.5786], ["N", "4i", 0.1726, 0, 0.0932], ["N", "4i", 0.496, 0, 0.7338]], "relaxed_in": "r²SCAN", "before_relaxation": {"source": "a calculated one from the Alexandria database", "space_group": "C2/m", "cell": {"a": 14.252, "b": 3.252, "c": 6.57, "beta": 103.35}, "sites": [["Ca", "2a", 0, 0, 0], ["Hf", "4i", 0.3352, 0, 0.6662], ["Zr", "2c", 0, 0, 0.5], ["Zr", "4i", 0.3365, 0, 0.1703], ["N", "4i", 0.1697, 0, 0.5775], ["N", "4i", 0.1722, 0, 0.0944], ["N", "4i", 0.4955, 0, 0.735]]}}, "values": {"formation_energy_eV_per_atom": -1.867, "energy_above_hull_meV_per_atom": 46, "cohesive_energy_eV_per_atom": 6.92, "band_gap_eV": 0.0, "states_at_fermi_level_per_eV_per_atom": 0.21, "unenhanced_sommerfeld_coefficient_mJ_per_K2_per_mol_of_atoms": 0.5, "density_g_per_cm3": 8.59, "volume_Å3_per_atom": 12.16, "magnetic_order": "none", "formation_energy_with_spin_orbit_eV_per_atom": -1.865, "band_gap_with_spin_orbit_eV": 0.0, "states_at_fermi_level_with_spin_orbit_per_eV_per_atom": 0.21, "dimensions_of_bonding": 3, "is_polar": false, "nearest_neighbours_Å": {"Hf–N": 2.22, "Zr–N": 2.24, "Ca–N": 2.37}, "neighbours": {"Ca": "6 N (4 at 2.37 and 2 at 2.38 Å) [CaN₆ octahedron, angles 86 to 94°]", "Hf": "6 N at 2.22 to 2.29 Å, 6 Zr at 3.23 to 3.30 Å, 2 Ca at 3.24 Å and 4 Hf (2 at 3.24 and 2 at 3.28 Å) [HfN₆ octahedron, angles 88 to 94°]", "Zr1": "6 N (4 at 2.24 and 2 at 2.33 Å), 6 Zr (4 at 3.22 and 2 at 3.24 Å) and 4 Hf at 3.23 Å [ZrN₆ octahedron]", "Zr2": "6 N (1 at 2.26, 3 at 2.32 and 2 at 2.34 Å), 6 Zr (2 at 3.22, 2 at 3.24 and 2 at 3.32 Å), 2 Ca at 3.23 Å and 4 Hf (1 at 3.25, 1 at 3.28 and 2 at 3.30 Å) [ZrN₆ octahedron, angles 87 to 95°]", "N1": "3 Hf (2 at 2.27 and 1 at 2.29 Å) and 3 Zr (2 at 2.32 and 1 at 2.33 Å)", "N2": "3 Zr (1 at 2.26 and 2 at 2.34 Å), 2 Hf at 2.28 Å and 1 Ca at 2.38 Å", "N3": "1 Hf at 2.22 Å, 3 Zr (2 at 2.24 and 1 at 2.32 Å) and 2 Ca at 2.37 Å"}, "shortest_distances_of_other_pairs_Å": {"Ca–Ca": 3.24}, "lowest_mixture_of_other_formulas": [{"formula": "ZrN", "space_group": "P6_3/mmc", "share_of_atoms": 0.333, "formation_energy_eV_per_atom": -1.953, "structure_is_from": "our own calculations"}, {"formula": "CaHfN2", "space_group": "R-3m", "share_of_atoms": 0.333, "formation_energy_eV_per_atom": -1.818, "structure_is_from": "the Materials Project"}, {"formula": "HfZrN2", "space_group": "P6_3/mmc", "share_of_atoms": 0.333, "formation_energy_eV_per_atom": -1.97, "structure_is_from": "Alexandria"}], "energy_above_that_mixture_meV_per_atom": 46}, "notes_on_the_results": {"notes": ["Through its 6 N, Ca shares edges with 2 Ca, 4 Hf and 6 Zr, and corners with 6 Zr. Through its 6 N, Hf shares edges with 2 Ca, 4 Hf and 6 Zr, and corners with 6 Zr. Through its 6 N, Zr1 shares edges with 2 Ca, 4 Hf and 6 Zr, and corners with 4 Ca and 2 Hf. Through its 6 N, Zr2 shares edges with 2 Ca, 4 Hf and 6 Zr, and corners with 1 Ca and 5 Hf.", "The ZrN in the mixture lies 16 meV per atom below a measured form, which is in space group Fm-3m (COD 1538058).", "No lower state came from starting with parallel spins."]}, "run_times": {"relaxation_and_ground_state": ["The learned potential PET-MAD, first guess at the structure, which DFT may not use (12 atoms): 11 s on 4 vCPUs (AMD EPYC).", "r²SCAN single point, 2 runs (12 atoms): 14 s (240 k-points, light settings) and 16 s (80 k-points, spin-polarised) on 4 vCPUs (AMD EPYC).", "r²SCAN single point, 3 runs (12 atoms): from 9 s (240 k-points, spin-polarised, light settings) to 11 s (648 k-points) on 16 vCPUs (AMD EPYC), summing to 30 s.", "r²SCAN relaxation, 2 runs (12 atoms): 16 s (288 k-points, 6 steps) and 27 s (648 k-points, 5 steps) on 16 vCPUs (AMD EPYC).", "r²SCAN single point with band energies (12 atoms, 288 k-points, bands at 404 k-points): 15 s on 16 vCPUs (AMD EPYC).", "r²SCAN single point with density of states (12 atoms, 150 k-points, 1,200-point k-mesh for the density of states): 18 s on 16 vCPUs (AMD EPYC).", "r²SCAN+SOC single point with density of states (12 atoms, 150 k-points, 1,200-point k-mesh for the density of states): 66 s on 16 vCPUs (AMD EPYC).", "Together these used 49 vCPU-minutes."]}}